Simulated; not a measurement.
{"material": "amorphous SiO₂/largely crystalline HfO₂ with an oxide layer of 75% Nd and 25% Sm", "family": "dipole layers between amorphous silica and largely crystalline hafnia", "design": {"dopant": "Sm", "codopant": "Nd", "share": 75}, "added_cations_1e14_per_cm2": {"Nd": 5.44, "Sm": 1.81}, "method": "Learned potentials made this structure. NEP89 quenched the two films, and PET-MAD relaxed them, and then, with every mass set to 25 u, melted the middle of the stack at 5000 K, held it at 3200 K for 4.5 ps, cooled it to 1400 K in 9 ps and then to 100 K, and relaxed it. r²SCAN in our DFT code at 500 eV (PAW, Γ point, dipole correction) then relaxed it for up to 12 steps, towards 0.12 eV/Å. Atoms tagged 0 stayed where the potentials put them, and those tagged 2 moved as one body. The undoped stacks' and crystalline oxides' values were calculated beforehand in our DFT code, with the same PAW files. A threshold shift is the vacuum step of a blank, which is the same stack with a layer of HfO₂, less this stack's. The learned potential is poor for open 4f shells, so it melted La in place of Nd, and only the DFT relaxation tells the two apart. There Nd is trivalent, with its 4f electrons held in the core, so their levels are left out of the gap. The learned potential is poor for open 4f shells, so it melted Y in place of Sm, and only the DFT relaxation tells the two apart. There Sm is trivalent, with its 4f electrons held in the core, so their levels are left out of the gap.", "check_against_measurements": "This method missed its check: for six elements, differences between mean shifts were 0.32 V off, where 0.25 was allowed and predicting no change gives 0.44. That supports a large change's direction, and not its size. The other quantities are unchecked. No measured shift was compared for Nd. No measured shift was compared for Sm.", "limits": "There is no silicon channel, gate metal or fixed charge, and the layer was put at the interface by hand. The potentials have no explicit long-range electrostatics. PET-MAD's energies favour large dipoles more than r²SCAN's do, so it probably exaggerates differences between layers. The slab's free faces can set its gap. The melt's height is fixed by an assumed volume for each oxide, which the added thickness mostly repeats.", "note": "This is one small glass. Its step scatters from glass to glass by 0.6 to 1.2 V, depending on the layer, so only the mean of many is a prediction. A state's shares are as our DFT code divides it among the atoms, and another division would give other shares.", "caution": "Some of these results are doubtful; see the notes after them.", "zero_of_the_shifts": "The blank only adds HfO₂ to HfO₂, which should shift nothing, yet its vacuum step lies 0.26 ± 0.05 V from that of the stack with no layer, for an unknown cause. So the zero of these shifts is unsure by about that much, and those from the blank were mostly more negative than the measured ones.", "threshold_shift_of_all_cells_V": {"mean": -0.48, "standard_error": 0.07, "cells": 128, "mean_from_the_stack_with_no_layer": -0.215}, "r2SCAN": {"vacuum_step_hafnia_less_silica_eV": -0.423, "slab_gap_eV": 3.983, "highest_filled_state_shares": {"O": 0.94, "Si": 0.01, "Hf": 0.02, "Nd": 0.02, "Sm": 0.0}, "lowest_empty_state_shares": {"O": 0.41, "Si": 0.02, "Hf": 0.57, "Nd": 0.0, "Sm": 0.0}, "threshold_shift_V": -1.136, "largest_force_left_eV_per_angstrom": 0.428, "dopants": {"Nd": {"effective_coordination_number": 5.47, "oxygen_bond_angstrom": 2.39, "share_of_its_oxygens_on_Si": 0.24, "share_of_its_oxygens_on_Hf": 0.68}, "Sm": {"effective_coordination_number": 5.45, "oxygen_bond_angstrom": 2.316, "share_of_its_oxygens_on_Si": 0.18, "share_of_its_oxygens_on_Hf": 0.73}}, "Si_O_Si_bridges": 45, "oxygens_on_one_Si": 6, "O_O_bonds": 0}, "structure_from_the_learned_potentials": {"cell_angstrom": [10.5, 10.5, 30.0], "elements": "O O Si O O O O Si Si O O Si O O O Si O O Si Si Si O O Si O O O Si O O Si Si O O O O O Si Si O O O Si Si O O Si O O Si O O O O O O O O O Si O Si Si O O O O Si Si O O Si O Hf O Hf O Hf Hf O O Hf Hf O O O O Hf O O O O O O O Hf O Hf O Hf O Hf O O Hf O O Hf O O O Hf O Hf O O O O O Hf O O O Hf O O O O Hf Hf O Hf Hf Hf O O O Hf O O O O O Hf Nd O O Nd O Nd Nd Nd O O O O O Sm O Nd Sm O O O", "tags": "01110100010100111001001000001100110001001010111011101010000110101111011111221112112122221122211211111212211122222222111112111212122112122221122211111111111111111111", "positions_angstrom": [[2.293, 9.936, 7.468], [7.824, 0.578, 10.277], [5.876, 6.426, 12.715], [4.404, 6.078, 13.319], [10.026, 10.475, 7.673], [9.777, 6.194, 12.56], [7.614, 9.796, 6.365], [3.198, 8.731, 6.874], [0.568, 2.601, 8.941], [3.236, 1.248, 12.295], [9.346, 1.275, 5.576], [2.663, 10.4, 13.049], [1.461, 1.271, 8.949], [9.196, 4.045, 5.708], [5.542, 2.721, 12.202], [6.768, 5.95, 10.001], [6.551, 7.683, 13.401], [6.15, 9.936, 8.52], [1.002, 10.329, 8.368], [6.841, 3.677, 11.864], [3.392, 6.002, 7.75], [3.493, 7.612, 8.027], [10.489, 8.096, 14.381], [0.441, 7.893, 6.074], [5.853, 1.203, 6.558], [0.282, 7.858, 7.715], [1.754, 5.787, 7.817], [6.083, 5.442, 7.016], [8.222, 6.609, 10.345], [5.263, 0.479, 10.885], [0.398, 6.431, 8.526], [9.341, 2.633, 6.497], [6.86, 4.351, 10.379], [3.797, 2.693, 10.234], [2.081, 8.043, 5.802], [0.166, 2.857, 7.399], [4.703, 9.292, 6.392], [3.023, 4.088, 10.024], [6.062, 10.117, 6.904], [10.09, 9.16, 5.492], [2.987, 4.161, 14.267], [6.029, 2.026, 9.019], [2.984, 5.272, 13.095], [9.2, 10.286, 6.268], [0.753, 9.478, 9.703], [1.483, 3.776, 9.58], [0.263, 9.691, 11.198], [9.614, 5.577, 7.93], [9.968, 0.591, 11.666], [4.427, 1.806, 11.404], [9.732, 2.462, 9.853], [6.267, 6.156, 8.459], [2.969, 4.854, 11.471], [4.55, 5.86, 6.549], [1.553, 9.597, 12.126], [10.116, 6.56, 5.562], [7.469, 5.895, 6.242], [5.995, 3.833, 7.02], [8.076, 2.392, 7.477], [6.325, 0.57, 9.663], [3.858, 9.467, 13.467], [9.087, 5.544, 6.353], [8.895, 1.614, 10.924], [3.85, 4.76, 8.72], [9.658, 8.545, 11.496], [1.755, 6.302, 13.431], [5.735, 6.587, 11.074], [0.192, 6.586, 13.897], [6.465, 2.39, 7.502], [8.132, 2.645, 11.939], [0.309, 6.575, 10.116], [9.581, 6.946, 11.151], [6.434, 4.517, 20.884], [8.146, 0.438, 20.25], [4.667, 0.443, 22.498], [8.159, 1.704, 24.077], [2.892, 10.129, 20.72], [1.161, 6.019, 20.285], [4.86, 0.731, 17.042], [6.405, 2.856, 24.506], [6.186, 2.354, 17.269], [4.868, 0.332, 20.397], [9.905, 4.29, 22.975], [7.912, 0.542, 15.085], [4.667, 5.692, 22.493], [9.912, 0.414, 24.451], [1.156, 0.448, 22.494], [4.661, 6.952, 24.074], [4.476, 1.643, 15.295], [0.901, 7.202, 18.496], [9.915, 8.105, 24.504], [8.163, 8.42, 22.691], [4.664, 8.419, 22.686], [6.48, 9.739, 20.927], [9.921, 4.537, 20.749], [4.66, 1.704, 24.077], [3.002, 6.993, 20.245], [4.662, 5.842, 20.423], [6.504, 1.704, 20.464], [10.008, 3.195, 19.187], [1.394, 2.122, 19.263], [1.157, 1.705, 24.076], [6.524, 5.817, 16.394], [1.156, 3.172, 22.684], [1.158, 6.955, 24.071], [4.352, 1.891, 19.138], [8.049, 4.391, 18.872], [8.537, 1.954, 16.464], [6.416, 0.414, 24.449], [4.659, 3.166, 22.682], [2.909, 5.663, 24.436], [9.912, 9.542, 22.978], [8.155, 5.698, 22.494], [2.908, 4.285, 22.972], [8.157, 3.171, 22.686], [1.151, 5.696, 22.491], [2.982, 3.6, 17.012], [1.252, 4.659, 18.808], [6.285, 6.91, 19.913], [2.971, 3.388, 19.002], [2.93, 4.442, 20.824], [2.909, 8.102, 24.502], [0.692, 9.862, 18.755], [6.405, 3.163, 19.134], [8.171, 9.58, 18.744], [6.41, 5.663, 24.45], [5.673, 9.608, 16.188], [6.409, 8.104, 24.508], [0.956, 0.487, 20.376], [6.415, 9.538, 22.98], [8.167, 0.447, 22.496], [9.77, 8.404, 19.096], [8.085, 5.885, 20.254], [6.408, 4.289, 22.977], [2.908, 0.403, 17.116], [9.907, 2.856, 24.504], [2.909, 0.413, 24.444], [8.161, 6.952, 24.078], [2.908, 2.854, 24.502], [9.828, 7.039, 20.594], [9.832, 9.67, 20.859], [1.162, 8.422, 22.68], [9.906, 5.664, 24.446], [2.912, 9.538, 22.977], [5.976, 9.897, 14.002], [10.371, 1.252, 15.943], [1.708, 0.508, 14.182], [9.958, 10.266, 14.31], [9.804, 1.694, 20.606], [6.259, 7.806, 17.625], [5.452, 3.928, 15.448], [2.761, 8.783, 18.375], [4.944, 9.768, 18.703], [10.376, 5.667, 15.199], [8.369, 1.853, 18.583], [3.638, 7.049, 17.15], [6.707, 4.929, 12.919], [8.628, 5.24, 16.592], [9.891, 3.506, 17.198], [1.984, 5.699, 16.583], [2.118, 1.885, 15.774], [4.79, 4.521, 18.886], [7.797, 3.502, 15.484], [8.52, 6.902, 18.31]]}, "structure_after_r2SCAN": {"cell_angstrom": [10.5, 10.5, 30.0], "elements": "O O Si O O O O Si Si O O Si O O O Si O O Si Si Si O O Si O O O Si O O Si Si O O O O O Si Si O O O Si Si O O Si O O Si O O O O O O O O O Si O Si Si O O O O Si Si O O Si O Hf O Hf O Hf Hf O O Hf Hf O O O O Hf O O O O O O O Hf O Hf O Hf O Hf O O Hf O O Hf O O O Hf O Hf O O O O O Hf O O O Hf O O O O Hf Hf O Hf Hf Hf O O O Hf O O O O O Hf Nd O O Nd O Nd Nd Nd O O O O O Sm O Nd Sm O O O", "tags": "01110100010100111001001000001100110001001010111011101010000110101111011111221112112122221122211211111212211122222222111112111212122112122221122211111111111111111111", "positions_angstrom": [[2.293, 9.936, 7.468], [7.794, 0.543, 10.248], [5.978, 6.372, 12.653], [4.438, 6.327, 13.152], [10.026, 10.475, 7.673], [9.817, 5.946, 12.467], [7.614, 9.796, 6.365], [3.198, 8.731, 6.874], [0.568, 2.601, 8.941], [3.132, 1.181, 12.293], [9.346, 1.275, 5.576], [2.539, 10.362, 13.11], [1.461, 1.271, 8.949], [9.196, 4.045, 5.708], [5.468, 2.658, 12.165], [6.802, 5.885, 9.972], [6.809, 7.545, 13.292], [6.15, 9.936, 8.52], [1.002, 10.329, 8.368], [6.781, 3.595, 11.803], [3.392, 6.002, 7.75], [3.493, 7.612, 8.027], [10.334, 7.554, 14.519], [0.441, 7.893, 6.074], [5.853, 1.203, 6.558], [0.282, 7.858, 7.715], [1.754, 5.787, 7.817], [6.083, 5.442, 7.016], [8.284, 6.487, 10.289], [5.204, 0.424, 10.866], [0.398, 6.431, 8.526], [9.341, 2.633, 6.497], [6.815, 4.283, 10.321], [3.74, 2.602, 10.2], [2.081, 8.043, 5.802], [0.166, 2.857, 7.399], [4.703, 9.292, 6.392], [3.043, 4.042, 10.003], [6.062, 10.117, 6.904], [10.09, 9.16, 5.492], [3.347, 4.225, 14.163], [6.029, 2.026, 9.019], [3.166, 5.334, 13.01], [9.2, 10.286, 6.268], [0.775, 9.444, 9.685], [1.483, 3.775, 9.58], [0.219, 9.626, 11.156], [9.614, 5.577, 7.93], [9.908, 0.501, 11.614], [4.336, 1.727, 11.406], [9.731, 2.423, 9.847], [6.267, 6.156, 8.459], [3.104, 4.825, 11.423], [4.55, 5.86, 6.549], [1.417, 9.521, 12.192], [10.116, 6.56, 5.562], [7.469, 5.895, 6.242], [5.995, 3.833, 7.02], [8.076, 2.392, 7.477], [6.289, 0.564, 9.668], [3.684, 9.352, 13.426], [9.087, 5.544, 6.353], [8.872, 1.568, 10.905], [3.85, 4.76, 8.72], [9.665, 8.424, 11.499], [1.805, 6.166, 13.341], [5.81, 6.576, 11.02], [0.238, 6.176, 13.836], [6.465, 2.39, 7.502], [8.083, 2.599, 11.884], [0.363, 6.55, 10.108], [9.611, 6.818, 11.138], [6.506, 3.775, 20.537], [8.19, -0.312, 19.955], [4.731, -0.328, 22.156], [8.223, 0.934, 23.735], [2.941, 9.342, 20.378], [1.184, 5.264, 19.941], [4.843, 0.018, 16.724], [6.469, 2.085, 24.164], [6.256, 1.618, 17.026], [4.921, -0.46, 20.061], [9.969, 3.519, 22.633], [7.878, 0.143, 14.516], [4.73, 4.922, 22.15], [9.976, -0.357, 24.109], [1.22, -0.323, 22.152], [4.725, 6.181, 23.732], [4.786, 0.949, 14.986], [0.969, 6.441, 18.166], [9.979, 7.334, 24.162], [8.226, 7.65, 22.349], [4.728, 7.648, 22.344], [6.551, 8.967, 20.589], [9.992, 3.793, 20.416], [4.724, 0.934, 23.735], [3.036, 6.222, 19.954], [4.72, 5.103, 20.074], [6.504, 0.938, 20.208], [10.011, 2.442, 18.88], [1.458, 1.325, 18.785], [1.221, 0.934, 23.734], [6.553, 5.167, 16.098], [1.22, 2.401, 22.342], [1.222, 6.185, 23.729], [4.357, 1.106, 18.813], [8.158, 3.677, 18.531], [8.294, 1.206, 16.207], [6.48, -0.357, 24.107], [4.723, 2.396, 22.34], [2.972, 4.892, 24.094], [9.976, 8.771, 22.636], [8.219, 4.927, 22.152], [2.972, 3.515, 22.63], [8.22, 2.4, 22.344], [1.214, 4.925, 22.149], [3.012, 2.845, 16.68], [1.284, 3.882, 18.459], [6.318, 6.166, 19.568], [3.06, 2.67, 18.686], [2.991, 3.663, 20.49], [2.973, 7.332, 24.16], [0.794, 9.122, 18.409], [6.509, 2.402, 18.895], [8.252, 8.895, 18.422], [6.474, 4.892, 24.108], [5.871, 9.028, 15.93], [6.473, 7.333, 24.166], [1.035, -0.275, 20.031], [6.479, 8.767, 22.638], [8.231, -0.324, 22.153], [9.837, 7.685, 18.729], [8.13, 5.191, 19.902], [6.472, 3.518, 22.634], [2.961, -0.543, 16.792], [9.971, 2.086, 24.162], [2.973, -0.358, 24.102], [8.225, 6.182, 23.736], [2.972, 2.083, 24.16], [9.876, 6.312, 20.246], [9.92, 8.929, 20.506], [1.225, 7.651, 22.338], [9.97, 4.893, 24.104], [2.976, 8.767, 22.635], [5.903, 9.622, 13.765], [9.949, -0.01, 16.139], [1.486, 0.441, 14.198], [9.889, 9.662, 14.092], [9.917, 0.958, 20.268], [6.274, 7.124, 17.283], [5.386, 3.263, 15.299], [2.843, 7.984, 18.149], [4.983, 8.967, 18.396], [10.582, 5.012, 14.95], [8.305, 1.191, 18.42], [3.828, 6.314, 16.981], [6.658, 4.825, 12.863], [8.688, 4.556, 16.26], [9.965, 2.534, 16.815], [2.132, 4.995, 16.31], [1.41, 0.989, 16.34], [4.858, 3.745, 18.549], [7.735, 2.829, 15.221], [8.532, 6.218, 18.008]]}, "notes_on_the_results": {"known_limit": "Where our DFT code holds a lanthanide's 4f shell in the core, it uses pslibrary's PAW files with an added f projector. That projector was set by agreement with VASP, so a repeat in VASP isn't wholly independent. "}, "run_times": ["melt and quench of 2 cells with the learned potential PET-MAD, 64 runs (164 atoms): 2,916 to 4,838 s each on 4 vCPUs (AMD EPYC, Intel Xeon).", "r²SCAN relaxation in our DFT code, 128 runs (164 atoms): 154 to 1,115 s each on 16 vCPUs (AMD EPYC, Intel Xeon).", "HSE06 single point in our DFT code, 4 runs (164 atoms): 474 to 1,267 s each on 16 vCPUs (AMD EPYC, Intel Xeon)."]}